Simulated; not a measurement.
{"formula": "BaIn2O4", "space_group": "P2_1/m", "property": "spin–orbit splittings at the band edges", "method": {"name": "r²SCAN with spin–orbit coupling", "program": "dft", "known_error": "In our tests on 11 semiconductors with no atom heavier than tellurium, r²SCAN's split-off energies were typically 5% under the measured ones (in Carrier and Wei, arXiv:cond-mat/0403409), while its gaps are usually too narrow, and its spin splittings have had only one test against measurement (Sakano et al., arXiv:1205.3005)."}, "notes": ["The bands, and so the gap, were made self-consistent with spin–orbit coupling, with no atom moved.", "The crystal has an inversion, which with time reversal keeps every level twofold, so no band's spins are split.", "Coordinates of k are in the reciprocal axes of the conventional cell.", "The remaining notes are on the crystal's structure and ground state.", "The gap in r²SCAN is typically 20 to 30% too narrow, by our tests."], "structure": {"cell": {"a": 6.379, "b": 4.353, "c": 8.088, "beta": 101.16}, "sites": [["Ba", "2e", 0.2315, 0.25, 0.4266], ["In", "2e", 0.3458, 0.25, 0.8684], ["In", "2e", 0.8443, 0.25, 0.8884], ["O", "2e", 0.0398, 0.25, 0.6947], ["O", "2e", 0.1454, 0.25, 0.0703], ["O", "2e", 0.5595, 0.25, 0.6896], ["O", "2e", 0.6376, 0.25, 0.0693]], "relaxed_in": "r²SCAN", "starting_structure": "a calculated one from the Open Quantum Materials Database"}, "values": {"r²SCAN_gap_without_the_coupling_eV": 2.8, "r²SCAN_gap_with_the_coupling_eV": 2.8, "valence_top_at": "near k = (0, 0.47, 0)", "conduction_bottom_at": "Γ", "valence_spin_splitting_meV": 0, "valence_spin_splitting_coefficient_α_eV_Å": 0, "conduction_spin_splitting_meV": 0, "conduction_spin_splitting_coefficient_α_eV_Å": 0}, "measured": ["Measured on BaIn2O4 (monoclinic, P21/c): band gap 2.8 eV (powder, diffuse reflectance)."], "ground_state": {"method": "r²SCAN", "program": "dft", "energy_above_hull_meV_per_atom": 0, "magnetic_order": "none"}, "notes_on_the_results": {"notes": ["Without the coupling, neither edge is a threefold level that lies clear of the other bands, so no split-off energy is given."]}, "run_times": {"this_property": ["r²SCAN+SOC single point with band energies (14 atoms, 48 k-points, with a search for the band edges): 3.7 min on 16 vCPUs (AMD EPYC)."]}}